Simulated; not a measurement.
{"property": "adsorption energy", "adsorbate": "ZrCl4", "adsorbate_name": "zirconium tetrachloride", "adsorbate_formula": "Cl4Zr", "surface": "bare NiAl(110)", "series": ["Adsorption of the compounds MCl4 on bare NiAl(110), changing the central atom M", "Adsorption of ZrCl4 on bare silicides and aluminides, changing the compound"], "definition": "The energy of the slab with one adsorbate, less those of the relaxed clean slab and the free adsorbate, so that a negative one means binding. It has no zero-point, thermal or spin–orbit term.", "method": "Plane-wave PAW DFT, with a dipole correction and Gaussian smearing of 0.2 eV, extrapolated to none. r²SCAN+rVV10 relaxed the slabs at a cutoff of 570 eV with a shifted 2×2 mesh, and their energies are single points with a Γ-centred 3×3 mesh. rev-vdW-DF2 and vdW-DF2 each relaxed the lowest structure and its references again, with no search of its own (so a looser form may be lower in it) and with the slab scaled to its own lattice, at 510 eV (570 for vdW-DF2). The free adsorbate is in a box, at Γ with 0.01 eV of smearing. The DFT code's cutoffs are the middle of a smooth edge, and its single points have its search for lower electronic states. The slab's runs have no spin.", "slab": "The slab was cut from the bulk crystal, with 4 atomic layers. The lowest 2 are held at the bulk's places. Its cell has 32 Ni and 32 Al, and one adsorbate on one side, which is 1.08 per nm².", "search": "The learned potential PET-MAD with D3 and another learned potential proposed poses from 208 starts and 48 further moves. DFT took a few steps in 10 trials, and went on to relax 2. The search was for the whole molecule, and didn't look for its reactions, whose products may lie much lower. Starts were put in contact, so a barrier may lie between the gas and a structure here.", "known_errors": "Against 16 measured energies of NH₃ and small organic molecules on Cu, Ag, Au and Pt, r²SCAN+rVV10 failed our check. It missed them by 0.22 eV on average (31% of their mean), always binding too strongly, and changes between like cases by 0.22 eV (42%). The other methods' errors in the energies were 11% in rev-vdW-DF2, 34% in vdW-DF2 and 55% in RPBE (4 cases). None of those adsorbates had Cl or Zr. Against the RPA on its own structures, on Cu, Ru, Mo and TiN, r²SCAN+rVV10 bound molecules more strongly by 0.42 eV on average (44%, in 38 cases), and atoms and radicals by 0.45 eV (12%, in 17). rev-vdW-DF2 did so by 21% and 13%. In 70 random cases, two searches that were at least as thorough as this one differed by over 0.05 eV in five (by up to 1.2 eV, or about 50%), and in a sixth only one of them found a minimum with the molecule whole. So a lower structure is missed in a few per cent or more. In 25 cases, 1.3 to 2 times the area moved the energy by 0.02 eV on average (1%), and 0.19 at most. On ten metallic faces two more held layers moved CO's and O's energies by 0.06 eV on average (2%), and by 0.13 at most.", "adsorption_energy_eV": {"r²SCAN+rVV10": -1.73, "rev-vdW-DF2": -1.58, "vdW-DF2": -0.74}, "agreement": "The 3 functionals agree on the sign. They span 0.99 eV, or 57% of r²SCAN+rVV10's value.", "log10_of_the_desorption_rate_per_s": {"about": "Only an estimate, which takes the binding energy for the barrier. Its prefactor of 1e16 per second is assumed, and could be off by two or three powers of ten. Each 0.1 eV of error in the energy is about another, and r²SCAN+rVV10 mostly binds too strongly, so the true rate is probably higher, and may lie outside the range. A reaction may come first.", "150 °C": {"r²SCAN+rVV10": -5, "range_over_the_functionals": [-5, 7]}, "300 °C": {"r²SCAN+rVV10": 1, "range_over_the_functionals": [1, 9]}}, "in_r²SCAN+rVV10": {"geometry": {"about": "A bond here is a distance within 0.4 Å of the sum of two covalent radii, or 0.3 Å with H.", "binding": "Its Zr is bonded to 1 Ni of the surface; 4 of its Cl are each bonded to 1 Al of the surface.", "bonds_to_the_surface": {"adsorbate Zr (which had bonds to 4 Cl) to surface Ni": {"ang": [2.38], "bond_index_ICOBI": [0.69]}, "adsorbate Cl (which had bonds to 1 Zr) to surface Al": {"ang": [2.54, 2.54, 2.54, 2.55], "bond_index_ICOBI": [0.36, 0.36, 0.35, 0.35]}}, "height_of_its_lowest_Zr_over_the_outermost_Al_and_Ni_ang": 2.29, "its_most_changed_bonds_free_and_adsorbed_ang": {"Zr–Cl": [[2.323, 2.488], [2.323, 2.487], [2.323, 2.486], [2.324, 2.487]]}, "largest_move_in_the_slab_but_for_H_ang": {"Al": 0.12}, "shortest_distance_to_its_periodic_images_ang": 5.09}, "parts_of_the_energy_eV": {"straining_the_slab": 0.19, "straining_the_adsorbate": 2.59, "between_its_periodic_images_without_the_slab": 0.01, "joining_the_two_in_those_shapes": -4.52}, "rVV10's_term_within_the_whole_eV": -0.62, "bader_charges_e": {"net_on_the_adsorbate's_atoms": -0.93, "at_its_closest_bonds_before_and_after": {"adsorbate Zr (which had bonds to 4 Cl)": [2.35, 2.04], "surface Ni": [-1.81, -2.26], "adsorbate Cl (which had bonds to 1 Zr)": [-0.59, -0.74], "surface Al": [1.51, 1.76]}}, "dipole_of_the_free_adsorbate_debye": 0.01, "work_function_clean_and_covered_eV": [4.87, 4.86], "d_band_centre_of_the_clean_site_from_the_fermi_level_eV": {"Ni": -1.65}, "vibrations": {"about": "Harmonic and unscaled. The slab is fixed but for atoms bonded to the adsorbate (unless 6.5 or more times as heavy as their partner), so some modes are partly the slab's. The zero-point change is with all of it fixed. The adsorbed list has only modes with over 12% of their kinetic energy on the adsorbate, so it may lack the Ni–Zr and Al–Cl stretching against the surface, in which mostly the slab's lighter atom moves. Modes against the surface are rough, and those under 100 cm⁻¹ aren't listed.", "free_per_cm": [425, 423, 422, 373, 105, 104, 104], "adsorbed_per_cm": [323, 313, 309, 300, 280, 267, 207, 205, 202, 168, 156, 154, 139, 128, 113, 100], "change_of_zero_point_energy_on_adsorption_eV": 0.01}, "other_relaxed_structures": [{"binding": "Its Zr is bonded to 2 Al and 2 Ni of the surface; 1 of its Cl is bonded to 1 Ni of the surface; 2 of its Cl are each bonded to 1 Al of the surface.", "closest_bonds": ["adsorbate Zr (which had bonds to 4 Cl) to surface Ni, 2.49 Å", "adsorbate Cl (which had bonds to 1 Zr) to surface Ni, 2.36 Å"], "energy_from_the_same_zero_eV": -1.42}], "structure": {"about": "In Å, from the slab's nearest atom, with z along the outward normal.", "cell_ang": [[11.43, 0.0, 0.0], [-5.715, 8.082, 0.0], [0.0, 0.0, 27.0]], "adsorbate": ["Zr 0.00 0.00 2.38", "Cl 1.71 -1.76 2.81", "Cl -1.70 1.76 2.80", "Cl 1.67 1.79 2.81", "Cl -1.67 -1.79 2.81"], "nearest_atoms_of_the_slab": ["Ni 0.00 0.00 0.00", "Al 1.44 2.04 0.29", "Al -1.44 2.05 0.29", "Al -1.44 -2.04 0.29", "Al 1.44 -2.05 0.29", "Ni -2.87 0.00 -0.06", "Ni 2.87 0.00 -0.06", "Al 4.31 -2.03 0.16", "Al -4.31 2.03 0.16", "Al 4.31 2.02 0.16", "Al -4.31 -2.02 0.16", "Ni -2.86 4.04 -0.06", "Ni 2.86 4.04 -0.06"]}}, "as_the_other_functionals_relaxed_it": {"rev-vdW-DF2": {"lattice_longer_by_percent": 0.8, "bond_from_its_Zr_to_Ni_ang": 2.4}, "vdW-DF2": {"lattice_longer_by_percent": 2.8, "binding": "Its Zr is bonded to 1 Ni of the surface; 2 of its Cl are each bonded to 1 Al of the surface.", "bond_from_its_Zr_to_Ni_ang": 2.56}}, "orbital_levels_from_the_vacuum_eV": {"about": "An empty level within 1.2 eV of the vacuum is left out.", "r²SCAN+rVV10": {"free_adsorbate": {"highest_filled": -8.67, "lowest_empty": -3.37}}}, "runs_below": "They are those on the slab with its adsorbate, and any that ran out of memory. The references' had like inputs, and are left out with their warnings. The first steps were stopped after six on purpose, which the DFT code can call a failure.", "run_times": ["relaxations with a learned potential, and not DFT (69 atoms): 18 s on one shared H100.", "search for poses with the learned potential PET-MAD-S 1.6.0 and D3 (69 atoms): 656 s on 16 vCPUs (AMD EPYC).", "r²SCAN+rVV10 first steps from several poses in the DFT code, 3 runs (69 atoms): 206 to 1,287 s each on 8 vCPUs (AMD EPYC, Intel Xeon).", "r²SCAN+rVV10 forces at displaced structures, for vibrations, in the DFT code (69 atoms): 1,946 s on 8 vCPUs (AMD EPYC).", "r²SCAN+rVV10 single point, 2 runs (69 atoms): 258 to 405 s each on 8 vCPUs (AMD EPYC).", "rev-vdW-DF2 relaxation (69 atoms): 109 s on 8 vCPUs (Intel Xeon).", "rev-vdW-DF2 single point (69 atoms): 51 s on 8 vCPUs (AMD EPYC).", "vdW-DF2 relaxation (69 atoms): 214 s on 8 vCPUs (AMD EPYC).", "vdW-DF2 single point (69 atoms): 119 s on 8 vCPUs (Intel Xeon)."]}